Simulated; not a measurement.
{"formula": "BaIr2P2", "space_group": "I4/mmm", "property": "shifts of the vibrations at Γ with pressure", "method": {"name": "harmonic modes at Γ, from force constants by perturbation theory in r²SCAN, in cells with 2% less and more volume, with the shape and atoms relaxed", "program": "The DFT code, with our own scripts for the modes and their slopes", "known_error": "In our only test on a metal, Sb, the slope was nearly twice the measured one, while in 14 insulators without moments, half of 62 measured slopes, all under 10 cm⁻¹ per GPa, were met within 0.4."}, "notes": ["A Grüneisen parameter is −d ln ν/d ln V, and a slope is that times the frequency over the bulk modulus, both at zero pressure and 0 K.", "In our tests, two codes' Grüneisen parameters differed by up to 0.15 for lines above 170 cm⁻¹, and mostly by up to 0.4 for those from 90 to 150, and none under 90 was compared. For a line near 90 cm⁻¹ that pressure softens fast, they were −5.9 and −4.4.", "In our tests on 20 non-magnetic metals in r²SCAN, 1.5 times the k-points along each axis changed the highest line's Grüneisen parameter by 3% or less in 18, and by 10 and 14% in the other two.", "The k-points can move a metal's low modes far: in our tests a denser mesh raised one by half in one metal, and made a large imaginary one real in another.", "The values leave out spin–orbit coupling.", "The remaining notes are on the crystal's structure and ground state.", "A real form can lie above another if it is made at high pressure or temperature. DFT can also misrank two forms, as r²SCAN puts rutile above anatase, and hcp Co above bcc."], "caution": "Some of these results are doubtful; see the notes after them.", "values": {"highest_mode_slope_cm-1_per_GPa": 2.8, "highest_mode_gruneisen_parameter": 0.66, "least_gruneisen_parameter_of_modes_from_50_cm-1": 0.66, "modes": [{"frequency_cm-1": 74, "symmetry": "Eu", "allowed_in": "infrared", "gruneisen_parameter": 3.2, "slope_cm-1_per_GPa": 2.3, "kinetic_energy_and_motion": "Ba 76%, Ir 23%"}, {"frequency_cm-1": 99, "symmetry": "A2u", "allowed_in": "infrared", "gruneisen_parameter": 3.7, "slope_cm-1_per_GPa": 3.6, "kinetic_energy_and_motion": "Ba 76%, Ir 23%"}, {"frequency_cm-1": 121, "symmetry": "B1g", "allowed_in": "Raman", "gruneisen_parameter": 0.7, "slope_cm-1_per_GPa": 0.8, "kinetic_energy_and_motion": "Ir 100%"}, {"frequency_cm-1": 163, "symmetry": "Eg", "allowed_in": "Raman", "gruneisen_parameter": 1.0, "slope_cm-1_per_GPa": 1.6, "kinetic_energy_and_motion": "Ir 79%, P 21%"}, {"frequency_cm-1": 303, "symmetry": "Eg", "allowed_in": "Raman", "gruneisen_parameter": 1.21, "slope_cm-1_per_GPa": 3.6, "kinetic_energy_and_motion": "P 79%, Ir 21%; stretches Ir–P"}, {"frequency_cm-1": 307, "symmetry": "Eu", "allowed_in": "infrared", "gruneisen_parameter": 1.16, "slope_cm-1_per_GPa": 3.5, "kinetic_energy_and_motion": "P 88%; stretches Ir–P"}, {"frequency_cm-1": 333, "symmetry": "A2u", "allowed_in": "infrared", "gruneisen_parameter": 0.88, "slope_cm-1_per_GPa": 2.9, "kinetic_energy_and_motion": "P 88%; stretches Ir–P"}, {"frequency_cm-1": 433, "symmetry": "A1g", "allowed_in": "Raman", "gruneisen_parameter": 0.66, "slope_cm-1_per_GPa": 2.8, "kinetic_energy_and_motion": "P 100%; stretches Ir–P"}], "bulk_modulus_GPa": 102, "percent_change_of_axes_for_1_percent_of_volume": {"a": 0.2, "c": 0.61}}, "structure": {"cell": {"a": 3.958, "c": 12.758}, "sites": [["Ba", "2a", 0, 0, 0], ["Ir", "4d", 0, 0.5, 0.25], ["P", "4e", 0, 0, 0.3504]], "relaxed_in": "r²SCAN", "starting_structure": "a measured one from the Crystallography Open Database"}, "ground_state": {"method": "r²SCAN", "program": "dft", "energy_above_hull_meV_per_atom": 28, "magnetic_order": "none"}, "notes_on_the_results": {"notes": ["If it's really a metal, free electrons largely hide the infrared lines.", "A separate calculation of its harmonic spectrum, by frozen waves, found no imaginary mode at its own wavevectors.", "The remaining notes are on the crystal's structure and ground state.", "The crystal lies 28 meV per atom above another structure of this formula, one from Alexandria in space group C2/c."]}, "run_times": {"this_property": ["r²SCAN relaxation in a fixed cell, 5 runs (5 atoms, 972 k-points): from 7 s (1 step) to 11 s (3 steps) on 16 vCPUs (AMD EPYC), summing to 42 s.", "r²SCAN DFPT Γ-point phonons with their ground state, 3 runs (5 atoms, 972 k-points): 90 s to 2.0 min each on 16 vCPUs (AMD EPYC), summing to 5.4 min.", "Together these used 97 vCPU-minutes."]}}